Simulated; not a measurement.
{"what": "the O 1s, Hf 4f and Al 2p XPS lines at a defect", "defect": "a vacancy of O", "passivant": "H", "place": "0.1 Å into the amorphous Al₂O₃ from interface 1, amorphous HfO₂ under amorphous Al₂O₃", "stack": "amorphous HfO₂ on amorphous Al₂O₃", "series": ["XPS lines: the passivants of one O vacancy (at O88, a vacancy of O) in a stack of amorphous HfO₂ on amorphous Al₂O₃, by the passivant"], "model": "The clean cell has 250 atoms and is 11.0 × 11.0 Å in the plane. It repeats 12 Å of amorphous HfO₂ and 11 Å of amorphous Al₂O₃, with no vacuum. The periodic stack has 12 Å of amorphous HfO₂ and 11 Å of amorphous Al₂O₃, with two abrupt interfaces and no hydrogen. Both glasses were melted and quenched together, with walls to keep their cations from mixing, on the learned potential NEP89, and then annealed on the learned potential PET-MAD, while a restraint kept the layers from polarising along the normal. This one was chosen from 8 that r²SCAN relaxed, by their energies, gaps, built-in fields and odd coordinations. r²SCAN aged it by keeping whichever of 210 local disturbances lowered it, and relaxed its atoms and its period at a fixed area. It is one model of many possible local structures.", "method": "XPS binding energies by ΔSCF in VASP 6.6.1, with plane waves to 420 eV and PAW potentials, in the screened hybrid HSE06, the meta-GGA r²SCAN and the GGA PBEsol, each self-consistent. A binding energy is the total energy with one core electron taken from one atom, less the ground state's, with the atoms held. The valence electrons relax about the hole. The hole is spherical and has no spin, and the other core electrons are frozen, so there are no multiplets, spin–orbit splittings, satellites or widths. The structures were relaxed beforehand in our DFT code's HSE06. The runs have the one k-point (¼, ¼, ¼). The electron leaves the cell, and the hole's periodic images are removed by this study's own solution of Komsa and Pasquarello's model, with the layers' calculated optical permittivities. That leaves a lone hole at its nearest interface, with the thick layer on each side going on for ever, and with any layer of under 8.5 Å between them as it is. No layer has free carriers. The defect has the lowest form that a search found near its site, from starts that were built by rule or proposed by learned potentials. It's named as it was built, and its bonds show what it became. Only a few of the added and near atoms have a hole. Most near ones were picked for a bond to an added atom or for the largest change of their potential in our DFT code, so they aren't typical. Each charge has the spin that a search for lower electronic states found in our DFT code, and keeps it with the hole. Of the charges that stayed at the defect, those given are up to three that HSE06 has lowest as the Fermi level crosses the gap of amorphous HfO₂, with the one at its top, and the neutral one of a bare O vacancy. None under −4 was tried, and those over +4 only for some impurities and added protons. The defect's own images are removed by that model too, with static permittivities, and its cell is lined up with the clean stack at the far atoms. The PAW files are Al_GW, H, Hf_sv_GW and O. VASP's warning from BRMIX comes once, as a charged cell's run starts from neutral atoms' densities, and is harmless there. Where mixing didn't settle, a run went on by direct minimisation, and any error from FEXCP is that first try's.", "known_errors": "Against measurements, this study's HSE06 values (r²SCAN's at metals) were off on average by 0.32 eV (28.4%) in 55 shifts of atoms at interfaces or defects (with the right sign in 50 of the 51 of 0.3 eV or more), 0.33 eV (12.1%) in 16 shifts between layers (with the right sign in 16 of the 16 of 0.3 eV or more) and 0.42 eV (42% of a typical shift of 1 eV) in 38 lines counted from another element's or from a metal's Fermi level. Our marks are 25% with nine right signs in ten for each of the first two groups, and 0.5 eV for the third. By those, the first misses. Without GeO₂'s values, whose miss led us to change Ge's PAW file, the first group was 0.29 eV (26.6%) off, and the first misses. 49 more measured values have no calculated one. A measured peak's assignment to a bonding is itself often inferred, and some were measured on another shell, as Ga's and Ge's 3d. Of the shifts in the first two groups, O's 12 were 0.50 eV (32.1%) off. As a test of the frozen core, HSE06's shifts between gas molecules were set against all-electron ΔSCF in PySCF: O 1s was, on average over 15 shifts, 0.02 eV (1%) off; Hf 4f was, on average over 3 shifts, 0.29 eV (21%) too large; Al 2p was, on average over 2 shifts, 0.15 eV (12%) off. In r²SCAN, a cell of twice the area moved six shifts in three clean stacks by up to 0.04 eV (4% of a shift of 1 eV), and a 4 × 4 mesh of k-points by up to 0.01. A shift between two layers includes this model's interface dipole. Its error can only be judged from the band offsets, which have the functional's own error too. In our DFT code's HSE06 its barrier for electrons from amorphous HfO₂ into amorphous Al₂O₃, as a mean over its interfaces, is 0.35 eV (126%) under the difference of their measured barriers on Si, and has the opposite sign, so which side's band edge is the higher is probably wrong here. Over this study's defects the size checks average 0.02, 0.03 and 0.07 eV at charges 0, ±1 and ±2 (about 9, 3 and 6% of the initial-state changes), though far-reaching forms have none. At ±3 and ±4, where few have one, the correction for the defect's images averages 0.4 eV (25%). No higher charge has one, so those are the least sure. ", "notes": ["With the defect in charge +3, the passivant has left the vacancy's neighbours, and bonds only to O82; Al131 lies 1.6 Å from its own site in the clean stack; H251 lies 3.4 Å from the site of O88, on which it was put; 10 bonds beyond the defect's own atoms have formed or broken, so the changes include a rearrangement of the stack.", "With the defect in charge +1, O82 lies 1.3 Å from its own site in the clean stack; Al131 lies 1.7 Å from its own site in the clean stack; 9 bonds beyond the defect's own atoms have formed or broken, so the changes include a rearrangement of the stack.", "With the defect in charge −1, 9 bonds beyond the defect's own atoms have formed or broken, so the changes include a rearrangement of the stack."], "conventions": "A shift is positive where the binding energy is higher, and counts from a layer's mean line in the clean stack: O 1s and Hf 4f from that of the amorphous HfO₂ and O 1s and Al 2p from that of the amorphous Al₂O₃. A mean line is that of the layer's regular inner atoms, with their mean initial state and the mean screening of up to three of them. A shift's initial-state part is that of the core's Kohn–Sham level in the ground state, and its final-state part is the rest, which comes from how the hole is screened. Where both layers have an element, each atom's shift counts from the layer in which it lies. No shift between the two layers is given, since this model's interface dipole is probably far from a real stack's. Each binding energy is calculated as a difference from the same line in a gas, and put on an absolute scale by the measured O 1s at 539.9 eV in H₂O (as given in Huang, J. Chem. Theory Comput., 20, 7990, 2024) and Al 2p at 79.33 eV in Al(C₅H₇O₂)₃ (as given in Schaaf, Lawrence Berkeley Laboratory preprint LBL-4176, 1975, on an old scale that is probably about 0.2 eV low). A shift uses no measured value. The valence edge of amorphous HfO₂ is its bulk's, at the layer's middle in the clean stack, in each functional's own bands, and a crystal's includes spin–orbit coupling. Its distance from this cell's last filled level is our DFT code's, with r²SCAN's for PBEsol. A measurement from the Fermi level is higher by that level's height over the edge. An IAO charge is an atom's charge in our DFT code's intrinsic atomic orbitals, in HSE06, without the hole. Atoms keep their numbers in the clean stack. A depth counts from the plane that divides two layers, which an interface's own atoms can lie on either side of. Interface 1 is amorphous HfO₂ under amorphous Al₂O₃. Interface 2 is amorphous HfO₂ over amorphous Al₂O₃. Added atoms follow the last. A change is an atom's binding energy with the defect, less its own in the clean stack. Places in Å count from the defect's centre, with z across the layers.", "mean_lines_of_the_clean_stack": [{"line": "Hf 4f", "layer": "amorphous HfO₂", "inner_atoms": 21, "of_which_a_hole_counts_in_the_mean": 3, "shift_eV": "the zero", "Hf 4f binding energy from the valence edge of amorphous HfO₂, less that of gaseous HfF₄ from the vacuum, eV": {"HSE06": -11.55, "r²SCAN": -10.76, "PBEsol": -10.48}, "standard_deviation_of_their_initial_state_shifts_in_PBEsol_eV": 0.24, "slope_of_the_layer's_initial_state_shifts_along_z_in_PBEsol_eV_per_nm": 0.04, "part of the line that is screening by the other layers, in the continuum model, eV": 0.04}, {"line": "O 1s", "layer": "amorphous HfO₂", "inner_atoms": 39, "of_which_a_hole_counts_in_the_mean": 3, "shift_eV": "the zero", "O 1s binding energy from the valence edge of amorphous HfO₂, eV": {"HSE06": 527.45, "r²SCAN": 528.19, "PBEsol": 528.61}, "standard_deviation_of_their_initial_state_shifts_in_PBEsol_eV": 0.29, "slope_of_the_layer's_initial_state_shifts_along_z_in_PBEsol_eV_per_nm": 0.04, "part of the line that is screening by the other layers, in the continuum model, eV": 0.04}, {"line": "Al 2p", "layer": "amorphous Al₂O₃", "inner_atoms": 23, "of_which_a_hole_counts_in_the_mean": 3, "shift_eV": "the zero", "Al 2p binding energy on a scale that puts the mean O 1s line of the amorphous Al₂O₃ at 531 eV, eV": {"HSE06": 74.7, "r²SCAN": 74.63, "PBEsol": 74.56}, "standard_deviation_of_their_initial_state_shifts_in_PBEsol_eV": 0.25, "slope_of_the_layer's_initial_state_shifts_along_z_in_PBEsol_eV_per_nm": -0.36, "part of the line that is screening by the other layers, in the continuum model, eV": -0.05}, {"line": "O 1s", "layer": "amorphous Al₂O₃", "inner_atoms": 39, "of_which_a_hole_counts_in_the_mean": 3, "shift_eV": "the zero", "standard_deviation_of_their_initial_state_shifts_in_PBEsol_eV": 0.45, "slope_of_the_layer's_initial_state_shifts_along_z_in_PBEsol_eV_per_nm": -0.36, "part of the line that is screening by the other layers, in the continuum model, eV": -0.07}], "the_same_atoms_in_the_clean_stack": [{"atom": "O82", "place": "1.1 Å into the amorphous HfO₂ from interface 1", "bonds_angstrom": {"Al131": 1.728, "Hf22": 2.092, "Hf8": 2.286}, "bond_angles_degrees": [93, 115, 148], "iao_charge": -0.86, "O 1s shift, eV": {"HSE06": 0.32, "r²SCAN": 0.33, "PBEsol": 0.28}, "parts_of_PBEsol's_shift_eV": {"initial_state": -0.15, "final_state": 0.43}}, {"atom": "Hf13", "place": "1.4 Å into the amorphous HfO₂ from interface 1", "bonds_angstrom": {"O88": 2.063, "O83": 2.075, "O118": 2.11, "O74": 2.165, "O216": 2.172, "O44": 2.215, "O66": 2.251}, "iao_charge": 1.6, "Hf 4f shift, eV": {"HSE06": 0.14, "r²SCAN": 0.15, "PBEsol": 0.14}, "parts_of_PBEsol's_shift_eV": {"initial_state": 0.07, "final_state": 0.07}}, {"atom": "Al131", "place": "0.1 Å into the amorphous Al₂O₃ from interface 1", "bonds_angstrom": {"O82": 1.728, "O88": 1.757, "O247": 1.783, "O228": 1.801}, "iao_charge": 1.29, "Al 2p shift, eV": {"HSE06": -0.44, "r²SCAN": -0.47, "PBEsol": -0.43}, "parts_of_PBEsol's_shift_eV": {"initial_state": -0.21, "final_state": -0.22}}], "with_the_defect": [{"charge": "+3", "net_spin_moment_mu_B": 0, "Fermi levels at which our DFT code's HSE06 has it lowest of the charges that stayed at the defect, in eV over the valence edge of amorphous HfO₂ where that layer comes nearest, in a gap of 5.55 eV": [0.0, 3.48], "place": "1.2 Å into the amorphous HfO₂ from interface 1", "new_bonds_angstrom": {"Hf8–O90": 2.19, "Hf22–O103": 2.74, "Hf40–O111": 2.14, "O82–H251": 0.97, "O115–Al126": 2.17, "O116–Al131": 1.83, "Al131–O221": 1.95}, "broken_bonds_angstrom": {"Hf8–O82": 3.44, "Hf40–O50": 3.43, "Hf40–O226": 3.38, "O116–Al123": 2.49}, "atoms_with_a_hole": [{"atom": "O82", "which": "bonded to the added H", "place": "0.5 Å into the amorphous HfO₂ from interface 1", "bonds_angstrom": {"H251": 0.975, "Al131": 1.804, "Hf22": 2.153}, "bond_angles_degrees": [101, 107, 147], "iao_charge": -0.78, "O 1s shift, eV": {"HSE06": 2.26, "r²SCAN": 2.24, "PBEsol": 2.02}, "parts_of_PBEsol's_shift_eV": {"initial_state": 0.91, "final_state": 1.11}, "change_eV": {"HSE06": 1.94, "r²SCAN": 1.92, "PBEsol": 1.74}, "parts_of_PBEsol's_change_eV": {"initial_state": 1.05, "final_state": 0.69}}, {"atom": "Hf13", "which": "4.7 Å from the defect's centre", "place": "1.6 Å into the amorphous HfO₂ from interface 1", "bonds_angstrom": {"O216": 1.989, "O118": 2.025, "O83": 2.049, "O74": 2.088, "O66": 2.17, "O44": 2.231}, "iao_charge": 1.56, "Hf 4f shift, eV": {"HSE06": 0.36, "r²SCAN": 0.35, "PBEsol": 0.31}, "parts_of_PBEsol's_shift_eV": {"initial_state": 0.23, "final_state": 0.08}, "change_eV": {"HSE06": 0.22, "r²SCAN": 0.2, "PBEsol": 0.17}, "parts_of_PBEsol's_change_eV": {"initial_state": 0.16, "final_state": 0.01}}, {"atom": "Al131", "which": "2.2 Å from the defect's centre", "place": "0.9 Å into the amorphous Al₂O₃ from interface 1", "bonds_angstrom": {"O247": 1.764, "O82": 1.804, "O116": 1.828, "O228": 1.851, "O221": 1.948}, "iao_charge": 1.31, "Al 2p shift, eV": {"HSE06": 0.46, "r²SCAN": 0.43, "PBEsol": 0.36}, "parts_of_PBEsol's_shift_eV": {"initial_state": 0.52, "final_state": -0.16}, "change_eV": {"HSE06": 0.91, "r²SCAN": 0.89, "PBEsol": 0.79}, "parts_of_PBEsol's_change_eV": {"initial_state": 0.73, "final_state": 0.06}}], "near_atoms_angstrom": {"H251": [0.0, 0.0, 0.0], "O82": [0.28, -0.56, 0.75], "O226": [-0.79, 1.19, -1.12], "Al131": [0.04, 0.56, 2.14], "O103": [-1.75, -1.14, -1.04], "O221": [-1.71, 1.14, 1.51], "Hf22": [0.3, -2.6, 0.05], "O247": [0.78, 2.04, 1.52], "Hf8": [-0.55, -0.41, -2.59], "O41": [0.73, -1.93, -1.85], "Hf2": [-0.69, 2.73, 0.25], "Hf15": [-2.76, 0.65, -0.51], "O228": [1.39, -0.15, 3.19], "O244": [1.25, -2.68, 1.91], "O213": [1.16, 0.33, -3.34], "O118": [3.29, 0.74, -1.13], "O117": [-1.51, -3.17, 0.55], "Hf13": [4.67, -0.57, -0.43]}, "PBEsol's initial-state changes of the near atoms' lines, with no hole, eV": {"O82 1s": 1.05, "O226 1s": 0.25, "Al131 2p": 0.73, "O103 1s": 0.35, "O221 1s": 0.76, "Hf22 4f": 0.56, "O247 1s": 0.38, "Hf8 4f": 0.25, "O41 1s": 0.16, "Hf2 4f": 0.13, "Hf15 4f": 0.48, "O228 1s": 0.61, "O244 1s": -0.13, "O213 1s": 0.29, "O118 1s": 0.44, "O117 1s": 0.24}}, {"charge": "+1", "net_spin_moment_mu_B": 0, "Fermi levels at which our DFT code's HSE06 has it lowest of the charges that stayed at the defect, in eV over the valence edge of amorphous HfO₂ where that layer comes nearest, in a gap of 5.55 eV": [3.49, 5.04], "place": "0.5 Å into the amorphous HfO₂ from interface 1", "new_bonds_angstrom": {"Hf8–O90": 2.19, "Hf13–H251": 1.9, "Hf15–O82": 2.35, "Hf22–O103": 2.29, "O115–Al126": 2.19, "O116–Al131": 1.85, "Al131–O221": 2.03}, "broken_bonds_angstrom": {"Hf8–O82": 3.64, "Hf13–O44": 3.24, "O116–Al123": 2.48}, "atoms_with_a_hole": [{"atom": "O82", "which": "3.0 Å from the defect's centre", "place": "0.2 Å into the amorphous HfO₂ from interface 1", "bonds_angstrom": {"Al131": 1.741, "Hf22": 2.092, "Hf15": 2.348}, "bond_angles_degrees": [106, 111, 142], "iao_charge": -0.86, "O 1s shift, eV": {"HSE06": -0.11, "r²SCAN": -0.1, "PBEsol": -0.11}, "parts_of_PBEsol's_shift_eV": {"initial_state": -0.42, "final_state": 0.31}, "change_eV": {"HSE06": -0.44, "r²SCAN": -0.42, "PBEsol": -0.39}, "parts_of_PBEsol's_change_eV": {"initial_state": -0.27, "final_state": -0.12}}, {"atom": "Hf13", "which": "bonded to the added H", "place": "1.5 Å into the amorphous HfO₂ from interface 1", "bonds_angstrom": {"H251": 1.897, "O83": 2.041, "O74": 2.066, "O118": 2.068, "O66": 2.159, "O216": 2.161}, "iao_charge": 1.48, "Hf 4f shift, eV": {"HSE06": 0.01, "r²SCAN": 0.05, "PBEsol": 0.05}, "parts_of_PBEsol's_shift_eV": {"initial_state": 0.02, "final_state": 0.03}, "change_eV": {"HSE06": -0.13, "r²SCAN": -0.11, "PBEsol": -0.08}, "parts_of_PBEsol's_change_eV": {"initial_state": -0.05, "final_state": -0.03}}, {"atom": "Al131", "which": "3.1 Å from the defect's centre", "place": "0.9 Å into the amorphous Al₂O₃ from interface 1", "bonds_angstrom": {"O82": 1.741, "O247": 1.77, "O116": 1.846, "O228": 1.862, "O221": 2.032}, "iao_charge": 1.27, "Al 2p shift, eV": {"HSE06": -0.23, "r²SCAN": -0.25, "PBEsol": -0.26}, "parts_of_PBEsol's_shift_eV": {"initial_state": -0.04, "final_state": -0.22}, "change_eV": {"HSE06": 0.21, "r²SCAN": 0.22, "PBEsol": 0.17}, "parts_of_PBEsol's_change_eV": {"initial_state": 0.18, "final_state": -0.01}}], "near_atoms_angstrom": {"H251": [0.0, 0.0, 0.0], "Hf13": [1.58, 0.01, -1.05], "O118": [0.62, 1.52, -2.09], "O244": [-1.31, -2.05, 1.16], "O83": [1.19, -1.94, -1.53], "O228": [-1.19, 0.46, 2.45], "O74": [2.51, -1.06, 0.45], "Al124": [0.54, 0.5, 2.68], "O232": [1.28, 1.97, 1.9], "O82": [-3.03, -0.09, 0.23], "Hf22": [-2.33, -1.83, -0.69], "Al131": [-2.55, 1.14, 1.38], "O220": [0.93, -1.2, 2.73], "O247": [-1.72, 2.55, 0.71], "Al132": [0.35, -2.68, 1.81], "O66": [2.66, 1.79, -0.51], "O41": [-1.65, -1.41, -2.61]}, "PBEsol's initial-state changes of the near atoms' lines, with no hole, eV": {"Hf13 4f": -0.05, "O118 1s": 0.23, "O244 1s": -0.58, "O83 1s": 0.11, "O228 1s": 0.29, "O74 1s": 0.46, "Al124 2p": 0.1, "O232 1s": 0.51, "O82 1s": -0.27, "Hf22 4f": 0.31, "Al131 2p": 0.18, "O220 1s": 0.46, "O247 1s": 0.12, "Al132 2p": 0.11, "O66 1s": 0.2, "O41 1s": -0.19}}, {"charge": "−1", "net_spin_moment_mu_B": 0, "Fermi levels at which our DFT code's HSE06 has it lowest of the charges that stayed at the defect, in eV over the valence edge of amorphous HfO₂ where that layer comes nearest, in a gap of 5.55 eV": [5.05, 5.55], "place": "0.3 Å into the amorphous HfO₂ from interface 1", "new_bonds_angstrom": {"Hf13–H251": 1.99, "O115–Al126": 2.15, "Al123–O245": 2.25, "Al124–Al158": 2.71, "Al131–H251": 1.64, "Al133–O232": 1.9, "Al162–O191": 2.1}, "broken_bonds_angstrom": {"Hf2–O50": 2.85, "O96–Al152": 2.32, "O116–Al123": 2.56, "Al124–O232": 2.75}, "atoms_with_a_hole": [{"atom": "O82", "which": "2.6 Å from the defect's centre", "place": "1.0 Å into the amorphous HfO₂ from interface 1", "bonds_angstrom": {"Al131": 1.736, "Hf22": 2.088, "Hf8": 2.316}, "bond_angles_degrees": [93, 113, 146], "iao_charge": -0.87, "O 1s shift, eV": {"HSE06": 0.15, "r²SCAN": 0.15, "PBEsol": 0.11}, "parts_of_PBEsol's_shift_eV": {"initial_state": -0.21, "final_state": 0.32}, "change_eV": {"HSE06": -0.17, "r²SCAN": -0.17, "PBEsol": -0.17}, "parts_of_PBEsol's_change_eV": {"initial_state": -0.07, "final_state": -0.1}}, {"atom": "Hf13", "which": "bonded to the added H", "place": "1.4 Å into the amorphous HfO₂ from interface 1", "bonds_angstrom": {"H251": 1.993, "O118": 2.094, "O83": 2.095, "O216": 2.139, "O44": 2.157, "O74": 2.162, "O66": 2.199}, "iao_charge": 1.51, "Hf 4f shift, eV": {"HSE06": -0.26, "r²SCAN": -0.3, "PBEsol": -0.29}, "parts_of_PBEsol's_shift_eV": {"initial_state": 0.04, "final_state": -0.33}, "change_eV": {"HSE06": -0.4, "r²SCAN": -0.45, "PBEsol": -0.43}, "parts_of_PBEsol's_change_eV": {"initial_state": -0.03, "final_state": -0.4}}, {"atom": "Al131", "which": "bonded to the added H", "place": "0.2 Å into the amorphous Al₂O₃ from interface 1", "bonds_angstrom": {"H251": 1.637, "O82": 1.736, "O228": 1.768, "O247": 1.776}, "iao_charge": 1.19, "Al 2p shift, eV": {"HSE06": -0.38, "r²SCAN": -0.42, "PBEsol": -0.38}, "parts_of_PBEsol's_shift_eV": {"initial_state": 0.04, "final_state": -0.42}, "change_eV": {"HSE06": 0.06, "r²SCAN": 0.04, "PBEsol": 0.04}, "parts_of_PBEsol's_change_eV": {"initial_state": 0.25, "final_state": -0.21}}], "near_atoms_angstrom": {"H251": [0.0, 0.0, 0.0], "Al131": [-1.43, 0.63, 0.47], "Hf13": [1.65, 0.04, -1.11], "O228": [-1.11, 0.46, 2.2], "O118": [0.38, 1.4, -2.07], "O82": [-2.45, -0.08, -0.73], "Al124": [0.72, 0.35, 2.44], "O74": [2.22, -1.26, 0.52], "O83": [0.97, -1.87, -1.61], "O244": [-1.48, -2.04, 1.1], "O247": [-1.76, 2.38, 0.43], "O220": [0.7, -1.4, 2.73], "O66": [2.42, 2.03, -0.54], "Hf22": [-2.39, -2.17, -0.7], "Al132": [0.17, -2.84, 1.76], "Al158": [2.47, 2.08, 1.31], "Al134": [-0.53, 3.4, 1.35]}, "PBEsol's initial-state changes of the near atoms' lines, with no hole, eV": {"Al131 2p": 0.25, "Hf13 4f": -0.03, "O228 1s": 0.01, "O118 1s": -0.04, "O82 1s": -0.07, "Al124 2p": -1.07, "O74 1s": 0.04, "O83 1s": -0.09, "O244 1s": -0.11, "O247 1s": 0.11, "O220 1s": -0.24, "O66 1s": -0.23, "Hf22 4f": -0.08, "Al132 2p": -0.18, "Al158 2p": -0.27, "Al134 2p": -0.81}}], "agreement_of_the_functionals_on_the_changes": {"margin": 0.1, "all methods": {"on_each_atom's_sign": {"agree": 7, "disagree": 0, "too_close_to_tell": 2}, "on_each_pair's_order": {"agree": 33, "disagree": 0, "too_close_to_tell": 3}}, "r²SCAN against HSE06": {"on_each_atom's_sign": {"agree": 8, "disagree": 0, "too_close_to_tell": 1}, "on_each_pair's_order": {"agree": 33, "disagree": 0, "too_close_to_tell": 3}, "mean_difference": -0.00889, "mean_absolute_difference_as_percent_of_the_mean_size": 4.0, "mean_absolute_difference_in_changes_between_atoms_as_percent_of_their_mean_size": 3.3}, "PBEsol against HSE06": {"on_each_atom's_sign": {"agree": 7, "disagree": 0, "too_close_to_tell": 2}, "on_each_pair's_order": {"agree": 33, "disagree": 0, "too_close_to_tell": 3}, "mean_difference": -0.04, "mean_absolute_difference_as_percent_of_the_mean_size": 12.5, "mean_absolute_difference_in_changes_between_atoms_as_percent_of_their_mean_size": 11.2}}, "median minutes for one hole on 32 CPUs, with each functional starting from the last one's orbitals": {"PBEsol": 4.5, "r²SCAN": 4.1, "HSE06": 28.9}, "run_times": ["single points of the ground state in VASP, in PBEsol, then r²SCAN, then HSE06, 4 runs (250 atoms): 2,135 to 3,318 s each on 32 vCPUs (AMD EPYC, Intel Xeon).", "single points with a core hole in VASP, in PBEsol, then r²SCAN, then HSE06, 24 runs (250 atoms): 1,555 to 6,391 s each on 32 vCPUs (AMD EPYC, Intel Xeon)."]}